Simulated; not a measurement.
{"formula": "YZrSb", "space_group": "I4/mmm", "property": "orbital make-up of the electronic states", "method": {"name": "r²SCAN+rVV10, with Löwdin's projections of the states", "program": "our DFT code", "known_error": "In our tests on 61 crystals, our DFT code and VASP agreed within 0.05 eV on a centre and 1 point on a share nine times in ten, but another choice of orbitals often changes a share by 10 to 60% of itself, and typically moves a centre by 0.1 eV, or by 0.3 for an early metal's d and 0.7 for a metal's p."}, "notes": ["Our DFT code projects the states on free atoms' orbitals, made orthogonal by Löwdin's method, and our own script averages over energy, so counts and shares are approximate.", "A shell's centre is the mean energy of the middle 80% of its filled states, over all its element's atoms, and its marks are the means around their 10% and 90% points. Its count includes its share of the bonds, so a formally empty shell has one too.", "Energies are from the Fermi level, and states are counted down to −17 eV. A shell may have gaps between its marks, so its centre is a mean and needn't be a level. Weight in a distant band can pull a mark far out, and the centre too.", "Densities of states are of both spins, and are converged to about 5%, except beside narrow peaks and in dips. Those at the Fermi level are averaged over about 0.1 eV, so beside a steep edge they take in its tail.", "The rest of the states lies in shells that aren't named, such as most elements' outer s, or in no orbital, as between the atoms. Most metals' empty p shells aren't projected on, so their neighbours' counts and shares take in part of that weight.", "The d shell of Y is wide enough to take in part of the neighbours' states, so its weight in the filled states and at the Fermi level can be too high.", "These states are calculated without spin–orbit coupling, which would split Sb 5p.", "The remaining notes are on the crystal's structure and ground state.", "A real form can lie above another if it is made at high pressure or temperature. DFT can also misrank two forms, as r²SCAN puts rutile above anatase, and hcp Co above bcc."], "caution": "The crystal's structure or ground state is in some doubt; see the notes after the results.", "values": {"filled_shells": {"Y 4d": {"electrons_per_atom": 2.2, "centre_eV": -1.93, "lower_mark_eV": null, "upper_mark_eV": -0.2}, "Zr 4d": {"electrons_per_atom": 3.2, "centre_eV": -1.48, "lower_mark_eV": -4.4, "upper_mark_eV": -0.3}, "Sb 5s": {"electrons_per_atom": 1.4, "centre_eV": -10.0, "lower_mark_eV": -10.5, "upper_mark_eV": -8.9}, "Sb 5p": {"electrons_per_atom": 3.7, "centre_eV": -3.31, "lower_mark_eV": -4.6, "upper_mark_eV": -2.1}}, "states_at_the_fermi_level_per_eV_per_atom": 0.93, "mean_states_per_eV_per_atom_in_ranges_from_the_fermi_level": {"−1.5 to 0 eV": 0.79, "−0.3 to 0 eV": 0.89, "0 to 0.3 eV": 0.8, "0 to 1.5 eV": 0.57}, "shares_at_the_fermi_level_percent": {"Y 4d": 45, "Zr 4d": 40, "Sb 5p": 3, "the rest": 12}, "states_at_the_fermi_level_per_eV_per_atom_of_its_element": {"Y 4d": 1.27, "Zr 4d": 1.11, "Sb 5s": 0.009, "Sb 5p": 0.083}}, "structure": {"cell": {"a": 4.261, "c": 16.619}, "sites": [["Y", "4e", 0, 0, 0.177], ["Zr", "4c", 0, 0.5, 0], ["Sb", "4e", 0, 0, 0.3676]], "relaxed_in": "r²SCAN+rVV10", "starting_structure": "a calculated one from the Materials Project"}, "ground_state": {"method": "r²SCAN+rVV10", "program": "our DFT code", "energy_above_hull_meV_per_atom": 14, "magnetic_order": "ferromagnetic", "kind_of_order_is_decided_in_this_method": false}, "notes_on_the_results": {"notes": ["Part of Y 4d lies far down, among the s bands, which pull its lower mark down to −6.5 eV, so that isn't given as a value.", "Within 1.5 eV of the Fermi level the density of states, per eV and atom and averaged over about 0.1 eV, is highest (1.16) at −0.45 eV. It stays above half of that from −1.18 to +0.38 eV. Within 1.5 eV of the Fermi level it is lowest (0.35) at +0.75 eV.", "The remaining notes are on the crystal's structure and ground state.", "The crystal lies 14 meV per atom above another structure of this formula, one from OQMD in space group P4/nmm.", "The magnetic order is undecided, since the lowest states are too close to rank with confidence. DFT often gives a metal weak moments that the real one lacks, so this one's may not be real."]}, "run_times": {"this_property": ["Our DFT code, r²SCAN+rVV10 single point with density of states, 2 runs (6 atoms, 16×16×16 k-mesh for the density of states, spin-polarised): 24 s (9×9×9 k-mesh) and 35 s (13×13×13 k-mesh) on 16 vCPUs (AMD EPYC)."]}}